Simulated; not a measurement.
{"formula": "CaCo2Mn4O12", "space_group": "P1", "property": "magnetic ground state among collinear orders", "method": {"name": "r²SCAN+U+rVV10 (U = 2.3 eV on Co and 1.7 eV on Mn)", "program": "dft", "known_error": "On oxides and halides with a U in our tests, it told rightly whether a magnet has a net moment or is an antiferromagnet in 158 of 184, missed measured ordered moments by 0.3 μB on average, and gave an order to 10 of 11 that really have none. Its competing phases and elements may have used any of our builds. Put on one zero, their energies agreed within 0.13 meV per atom in nine of ten, but about one magnetic run in fifty ended in another state."}, "notes": ["The moments are spins alone, and a site's is that within a sphere whose radius is about 0.4 of its atom's shortest bond.", "A label such as Co1 counts that element's sites, in the structure's order.", "In our tests on oxides, the gap in r²SCAN with a U missed measured ones by 0.5 eV on average, and was about as often too wide as too narrow."], "caution": "Some of these results are doubtful; see the notes after them.", "values": {"magnetic_order": "ferromagnetic", "kind_of_order_is_decided_in_this_method": false, "net_moment_μB_per_formula_unit": 12.0, "magnetisation_T": 0.68, "site_moments_μB": {"Co1": 0.05, "Co2": 0.05, "Mn1": 2.62, "Mn2": 2.62, "Mn3": 2.62, "Mn4": 2.62, "O2": -0.05, "O11": -0.05}, "list_of_orders": [{"order": "parallel spins", "energy_meV_per_magnetic_atom": 0}, {"order": "spins opposed in none of the Mn1–Mn2 pairs at 2.82 Å, none of the Mn2–Mn3 pairs at 4.64 Å and all of the Mn1–Mn4 pairs at 5.54 Å", "energy_meV_per_magnetic_atom": 0.0}, {"order": "spins opposed in none of the Mn1–Mn2 pairs at 2.82 Å, all of the Mn2–Mn3 pairs at 4.64 Å and none of the Mn1–Mn4 pairs at 5.54 Å", "energy_meV_per_magnetic_atom": 0.8}, {"order": "spins opposed in all of the Mn1–Mn2 pairs at 2.82 Å, none of the Mn2–Mn3 pairs at 4.64 Å and all of the Mn1–Mn4 pairs at 5.54 Å", "energy_meV_per_magnetic_atom": 3.9}]}, "structure": {"cell": {"a": 4.897, "b": 4.9, "c": 10.028, "alpha": 80.64, "beta": 84.84, "gamma": 59.98}, "sites": [["Ca", "1a", 0.0059, 0.0043, -0.0018], ["Co", "1a", 0.3348, 0.7696, 0.7226], ["Co", "1a", 0.6769, 0.9152, 0.2735], ["Mn", "1a", 0.0118, 0.2484, 0.2783], ["Mn", "1a", 0.3464, 0.579, 0.2783], ["Mn", "1a", 0.6653, 0.1059, 0.718], ["Mn", "1a", 0.9998, 0.4408, 0.718], ["O", "1a", 0.0167, 0.615, 0.1722], ["O", "1a", 0.0092, 0.8842, 0.3704], ["O", "1a", 0.3359, 0.4685, 0.6253], ["O", "1a", 0.3278, 0.0742, 0.8239], ["O", "1a", 0.3399, 0.9478, 0.1716], ["O", "1a", 0.3424, 0.2174, 0.3709], ["O", "1a", 0.6695, 0.802, 0.6253], ["O", "1a", 0.6718, 0.3974, 0.8246], ["O", "1a", 0.6839, 0.2804, 0.1723], ["O", "1a", 0.6759, 0.5506, 0.3709], ["O", "1a", 1.0023, 0.1355, 0.6258], ["O", "1a", 0.9951, 0.7417, 0.824]], "relaxed_in": "r²SCAN+U+rVV10 (U = 2.3 eV on Co and 1.7 eV on Mn)", "starting_structure": "a calculated one from the Alexandria database"}, "ground_state": {"method": "r²SCAN+U+rVV10", "program": "dft", "energy_above_hull_meV_per_atom": 56}, "notes_on_the_results": {"notes": ["By their coarse meshes of k-points, the list's energies can be several meV off.", "The crystal's relaxation moved far from the starting structure.", "The magnetic order is undecided, since the lowest states are too close to rank with confidence. One of them has opposed spins and no net moment, and the values are for another.", "This is the lowest state found from 51 collinear starts. The list's distances and energies, per Mn, are from rougher runs with fewer k-points, on the structure relaxed from parallel spins. With the full k-points, and relaxed only where that promised a gain, the best other state lies within 0.1 meV per Mn of it. In the rougher runs, an opposed order at +0.9 meV per Mn has a gap in r²SCAN+U+rVV10 that is 0.29 eV wider than parallel spins'. The list leaves out further states, from +0.9 up.", "A run that starts from free atoms' orbitals, with high parallel spins, ends instead in another insulating state. That lies 123 meV per atom above the lowest state that a search of the orbitals finds, with both on a starting guess that a learned potential had relaxed and DFT hadn't."]}}